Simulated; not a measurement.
{"formula": "Y2(CO3)3", "space_group": "I2_13", "property": "spin–orbit splittings at the band edges", "method": {"name": "r²SCAN with spin–orbit coupling", "program": "dft", "known_error": "In our tests on 11 semiconductors with no atom heavier than tellurium, r²SCAN's split-off energies were typically 5% under the measured ones (in Carrier and Wei, arXiv:cond-mat/0403409), while its gaps are usually too narrow, and its spin splittings have had only one test against measurement (Sakano et al., arXiv:1205.3005)."}, "notes": ["The bands, and so the gap, were made self-consistent with spin–orbit coupling, with no atom moved.", "Coordinates of k are in the reciprocal axes of the conventional cell.", "The remaining notes are on the crystal's structure and ground state.", "The gap in r²SCAN is typically 20 to 30% too narrow, by our tests."], "values": {"r²SCAN_gap_without_the_coupling_eV": 6.45, "r²SCAN_gap_with_the_coupling_eV": 6.44, "valence_top_at": "H", "conduction_bottom_at": "near k = (0.12, 0.12, 0.08)", "valence_spin_splitting_meV": 0, "conduction_spin_splitting_meV": 7}, "structure": {"cell": {"a": 9.12}, "sites": [["Y", "8a", 0.0281, 0.0281, 0.0281], ["C", "12b", 0.3371, 0, 0.25], ["O", "12b", 0.4778, 0, 0.25], ["O", "24c", 0.0032, 0.3723, 0.2694]], "relaxed_in": "r²SCAN", "starting_structure": "a guess, made by putting other elements into another crystal's structure, and relaxing or resizing it with learned potentials"}, "ground_state": {"method": "r²SCAN", "program": "dft", "energy_above_hull_meV_per_atom": 0, "magnetic_order": "none"}, "notes_on_the_results": {"notes": ["Without the coupling, neither edge is a threefold level that lies clear of the other bands, so no split-off energy is given.", "Spins at the valence edge: the band's two branches lie within 1 meV of each other. At H the level is fourfold, or nearly, so no one linear coefficient describes it.", "Spins at the conduction edge: the band's two branches lie 6.6 meV apart. The edge lies 0.135 Å⁻¹ from Γ, where time reversal makes them meet, and 32 meV lower than the band there. That is more than the splitting, so the edge has been moved by something else, and no linear coefficient describes it."]}, "run_times": {"this_property": ["r²SCAN+SOC single point with band energies (28 atoms, 3×3×3 k-mesh, with a search for the band edges over many further k-points): 52 s on 16 vCPUs (AMD EPYC)."]}}